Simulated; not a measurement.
{"material": "Mg on InGaAs₂(001)", "family": "semiconductors under one contact", "design": {"semiconductor": "InGaAs2", "face": "(001)", "contact": "Mg"}, "name": "Mg on InGaAs₂(001)", "semiconductor": "InGaAs2", "semiconductor_face": "(001)", "contact": "Mg", "contact_structure": "hcp", "contact_space_group": "P6_3/mmc", "spin": "none, so any magnetic order is left out", "terminating_element": null, "segregated_element": null, "method": "Periodic cells of alternating semiconductor and contact, each with two interfaces and its own orientation of the contact, which takes the strain. The learned potential PET-MAD chose each cell's endings and arrangement. Our DFT code then relaxed all but the semiconductor's middle in r²SCAN (with that build's own PAW datasets, at 480 eV). That build's own runs of the bulk crystals set its energies and levels against tables of the crystals' lattices, energies of formation and HSE06 band edges. Those tables and the comparison with measurements were made beforehand, with older builds of our DFT code. A barrier joins r²SCAN's Fermi level to the bulk's HSE06 band edges through the electrostatic potential in that middle, with spin–orbit coupling in the valence edge. It and the interface energy are means of the cell's two interfaces. The interface energy is against the bulk semiconductor and the strained contact, whose strain energy is the learned potential's, at the chemical potentials given, which are in the middle of any range that is left free, and against the pure element for any added atoms. That with no reservoir has each cell at the potentials that favour it least, of those that the two crystals allow with the difference between the two mixed elements held as given. A relaxation has settled once its forces are under 0.12 eV/Å and the next step promises under 0.03 eV, or once they are under 0.35 eV/Å and two steps have gained under 0.03 eV.", "check_against_measurements": {"summary": "The calculated electron barriers were compared with 84 published values, for cleanly laid metals and a few silicides on 16 semiconductors, and their difference between two semiconductors under one contact was 0.42 eV off (root mean square), or 0.38 eV without two partly finished cases. Diamond, SiC, GaN and ZnO were then set aside, as their barriers had been 0.6 to 1.2 eV off in separate checks of changing the contact, and on the other eleven it was 0.30 eV off, against 0.58 eV for predicting none, with barriers that were 0.16 eV too low on average, and nearly 0.4 eV on ZnS, ZnTe and CdTe. The difference between two contacts on one III–V crystal was worse than predicting none, and so was that between two nitrides or other such compounds on Si or Ge. On Ge, counting a later comparison, six of the seven contacts that were calculated under 0.35 eV measure 0.49 to 0.60. The ordered alloys, InAs, GaSb, AlSb, AlP, BP, BAs, BeTe, CdSe, the polar faces of CdS, compound contacts on any of these but Si and Ge, hole barriers, interface energies and the effect of changing the face are unchecked.", "properties": {"electron barrier": {"bar": "missed, with an error in a change of 0.42 eV, against a bar of 0.40 and 1.50 for predicting no change, once two partly finished cases are counted", "least_change_taken_as_resolved": "0.45 eV"}}, "failed": {"a barrier's change between two contacts on one III–V crystal": "an error in a change of 0.22 eV, against a bar of 0.40 and 0.17 for predicting no change", "a barrier's change between two nitrides or other such compounds on Si or Ge": "an error in a change of 0.36 eV, against a bar of 0.40 and 0.26 for predicting no change"}}, "notes": ["arsenic's chemical potential is against its layers as r²SCAN relaxed them, which lie much further apart than in grey arsenic", "every interface is clean and at 0 K; the search lets the outer 3 to 4 Å of each crystal mix, which for a reactive metal can take up most or all of the contact, as that may be only 11 Å thick", "the search is short and can miss the lowest arrangement, and the barriers have no image lowering or band bending", "the k-mesh is shifted to leave out the zone's centre, so states at a band's very edge aren't sampled; a negative barrier means that the Fermi level lies in the band, and its size is rough", "VASP supplied the band edges' small steps from the k-mesh to the true extrema, and the spin–orbit shift", "the two mixed elements' chemical potentials differ as the energies of formation of InAs and GaAs do, or as nearly as the contact allows", "InGaAs₂ is an ordered crystal, which stands for the alloy with equal parts"], "caution": "Some of these results are doubtful; see the notes after them.", "electron_barrier_eV": -0.0, "hole_barrier_eV": 0.52, "hse06_band_gap_eV": 0.52, "interface_energy_J_per_m2": null, "interface_energy_with_no_reservoir_J_per_m2": null, "values_are": "means over the cells", "cells_without_a_result": 0, "barrier_standard_error_eV": 0.2, "barrier_standard_error_is": "from the difference between a cell's two interfaces", "chemical_potentials_against_the_elements_eV": {"In": -0.36, "Ga": -0.49, "As": -0.36, "Mg": 0.0}, "cells": [{"contact_face": "(10-11)", "contact_strains_percent": [-0.8, -6.4], "area_angstrom2": 51.8, "formula": "As27Ga10In12Mg33", "electron_barrier_eV": 0.18, "hole_barrier_eV": 0.34, "interface_energy_J_per_m2": null, "rough_electron_barriers_at_the_semiconductors_upper_and_lower_faces_from_the_field_in_its_middle_eV": [0.7, -0.34], "k_mesh": [6, 4, 1], "largest_force_eV_per_angstrom": 0.077, "relaxation_settled": true, "thickest_mixed_layer_angstrom": 5.5, "contact_atoms": 33, "contact_atoms_over_3.6_angstrom_from_the_semiconductors": 13, "structure_from_the_learned_potential": {"lattice_angstrom": [[4.154, 4.154, 0.0], [-8.308, 4.154, 0.0], [4.666, -0.069, 38.013]], "species": ["Mg", "Mg", "Mg", "Mg", "Mg", "Mg", "As", "Mg", "Mg", "In", "Mg", "Mg", "As", "As", "In", "Mg", "Mg", "In", "Mg", "As", "As", "As", "Ga", "Ga", "Ga", "As", "As", "As", "In", "In", "In", "As", "As", "As", "Ga", "Ga", "Ga", "As", "As", "As", "In", "In", "In", "As", "As", "As", "Ga", "Ga", "Ga", "As", "As", "As", "In", "In", "In", "As", "As", "As", "Ga", "Mg", "Mg", "As", "As", "As", "Mg", "Mg", "Mg", "Mg", "Mg", "Mg", "Mg", "Mg", "Mg", "Mg", "Mg", "Mg", "Mg", "Mg", "Mg", "Mg", "Mg", "Mg"], "cartesian_positions_angstrom": [[-1.368, 5.07, -16.958], [1.463, 3.731, -16.843], [-4.14, 6.434, -16.71], [-5.805, 4.043, -16.543], [-0.157, 1.28, -16.39], [-2.982, 2.645, -16.333], [-0.98, 6.392, -14.714], [-0.641, 3.725, -14.203], [-6.19, 6.17, -14.18], [2.24, 4.918, -14.119], [-3.36, 7.47, -13.887], [-4.028, 4.135, -13.199], [-6.346, 4.64, -11.892], [-1.76, 3.994, -11.746], [0.765, 5.085, -11.429], [-0.494, 1.428, -11.322], [-2.1, 6.507, -10.46], [2.193, 2.681, -10.172], [-2.127, 3.318, -9.246], [-0.122, 6.207, -8.754], [-4.029, 6.224, -8.731], [0.037, 2.042, -8.68], [-4.253, 4.168, -7.297], [0.041, -0.045, -7.31], [0.056, 4.187, -7.274], [-6.255, 4.158, -5.898], [2.118, 4.153, -5.929], [-2.093, 4.147, -5.96], [-2.077, 6.231, -4.323], [2.077, 2.077, -4.323], [-2.077, 2.077, -4.323], [0.0, 6.231, -2.726], [-4.154, 6.231, -2.726], [-0.0, 2.077, -2.726], [-4.154, 4.154, -1.363], [0.0, 0.0, -1.363], [-0.0, 4.154, -1.363], [-6.231, 4.154, 0.0], [2.077, 4.154, 0.0], [-2.077, 4.154, 0.0], [-2.077, 6.231, 1.597], [2.077, 2.077, 1.597], [-2.077, 2.077, 1.597], [0.0, 6.231, 3.195], [-4.154, 6.231, 3.195], [-0.0, 2.077, 3.195], [-4.154, 4.154, 4.557], [0.0, 0.0, 4.557], [-0.0, 4.154, 4.557], [-6.229, 4.154, 5.908], [2.077, 4.145, 5.907], [-2.078, 4.153, 5.928], [-6.228, 6.227, 7.526], [-2.095, 2.056, 7.53], [-2.069, 6.248, 7.536], [-0.004, 6.215, 9.092], [0.009, 2.045, 9.13], [-4.165, 6.248, 9.146], [-0.003, -0.0, 10.4], [-4.153, 4.117, 10.551], [0.026, 4.158, 10.554], [-6.38, 4.005, 12.128], [2.257, 4.344, 12.173], [-2.086, 4.058, 12.256], [-6.114, 6.247, 13.357], [-2.504, 6.069, 13.733], [0.079, 4.48, 13.732], [-4.3, 3.713, 13.844], [0.076, 0.093, 13.997], [-1.789, 2.179, 13.977], [0.553, 2.63, 16.081], [-2.122, 4.306, 16.307], [-4.78, 5.777, 16.088], [2.882, 4.523, 16.674], [0.259, 6.056, 16.368], [-2.432, 7.561, 16.536], [-1.57, 2.59, 18.702], [-4.27, 4.001, 18.712], [-7.068, 5.408, 18.754], [0.923, 4.26, 19.055], [-1.77, 5.702, 19.004], [-4.514, 7.006, 19.059]]}, "structure_relaxed_in_r2scan": {"lattice_angstrom": [[4.154, 4.154, 0.0], [-8.308, 4.154, 0.0], [4.834, -0.169, 38.062]], "species": ["Mg", "Mg", "Mg", "Mg", "Mg", "Mg", "As", "Mg", "Mg", "In", "Mg", "Mg", "As", "As", "In", "Mg", "Mg", "In", "Mg", "As", "As", "As", "Ga", "Ga", "Ga", "As", "As", "As", "In", "In", "In", "As", "As", "As", "Ga", "Ga", "Ga", "As", "As", "As", "In", "In", "In", "As", "As", "As", "Ga", "Ga", "Ga", "As", "As", "As", "In", "In", "In", "As", "As", "As", "Ga", "Mg", "Mg", "As", "As", "As", "Mg", "Mg", "Mg", "Mg", "Mg", "Mg", "Mg", "Mg", "Mg", "Mg", "Mg", "Mg", "Mg", "Mg", "Mg", "Mg", "Mg", "Mg"], "cartesian_positions_angstrom": [[-1.415, 5.116, -16.949], [1.417, 3.772, -16.917], [-4.167, 6.489, -16.806], [-5.733, 4.009, -16.518], [-0.133, 1.264, -16.434], [-2.94, 2.654, -16.424], [-0.776, 6.354, -14.706], [-0.686, 3.701, -14.171], [-6.164, 6.106, -14.138], [2.252, 4.888, -14.083], [-3.258, 7.309, -13.915], [-4.067, 3.908, -12.889], [-6.44, 4.604, -11.897], [-1.692, 3.972, -11.725], [0.713, 5.294, -11.443], [-0.537, 1.438, -11.286], [-2.083, 6.492, -10.439], [2.167, 2.807, -10.22], [-2.112, 3.284, -9.242], [-0.13, 6.211, -8.702], [-4.067, 6.228, -8.762], [0.071, 2.053, -8.666], [-4.26, 4.186, -7.303], [0.045, -0.049, -7.326], [0.062, 4.178, -7.251], [-6.256, 4.157, -5.9], [2.127, 4.156, -5.928], [-2.1, 4.15, -5.964], [-2.077, 6.231, -4.323], [2.077, 2.077, -4.323], [-2.077, 2.077, -4.323], [0.0, 6.231, -2.726], [-4.154, 6.231, -2.726], [0.0, 2.077, -2.726], [-4.154, 4.154, -1.363], [0.0, 0.0, -1.363], [0.0, 4.154, -1.363], [-6.231, 4.154, 0.0], [2.077, 4.154, 0.0], [-2.077, 4.154, 0.0], [-2.077, 6.231, 1.597], [2.077, 2.077, 1.597], [-2.077, 2.077, 1.597], [0.0, 6.231, 3.195], [-4.154, 6.231, 3.195], [0.0, 2.077, 3.195], [-4.154, 4.154, 4.557], [0.0, 0.0, 4.557], [0.0, 4.154, 4.557], [-6.233, 4.149, 5.903], [2.072, 4.15, 5.901], [-2.083, 4.157, 5.922], [-6.246, 6.227, 7.506], [-2.119, 2.062, 7.521], [-2.09, 6.248, 7.539], [-0.022, 6.235, 9.081], [-0.014, 2.063, 9.104], [-4.2, 6.262, 9.142], [-0.014, 0.025, 10.367], [-4.189, 4.134, 10.543], [-0.007, 4.169, 10.525], [-6.437, 4.019, 12.104], [2.216, 4.371, 12.163], [-2.114, 4.054, 12.236], [-6.156, 6.258, 13.328], [-2.53, 6.081, 13.695], [0.04, 4.52, 13.685], [-4.345, 3.729, 13.857], [0.043, 0.08, 13.996], [-1.807, 2.194, 13.97], [0.551, 2.71, 16.092], [-2.154, 4.324, 16.287], [-4.801, 5.811, 16.075], [2.988, 4.528, 16.757], [0.3, 5.996, 16.385], [-2.355, 7.522, 16.534], [-1.509, 2.596, 18.729], [-4.227, 3.97, 18.664], [-6.978, 5.414, 18.718], [1.083, 4.213, 19.112], [-1.631, 5.609, 19.03], [-4.358, 6.95, 19.091]]}}, {"contact_face": "(0001)", "contact_strains_percent": [2.7, -4.1], "area_angstrom2": 103.5, "formula": "As56Ga24In24Mg81", "electron_barrier_eV": -0.09, "hole_barrier_eV": 0.61, "interface_energy_J_per_m2": null, "rough_electron_barriers_at_the_semiconductors_upper_and_lower_faces_from_the_field_in_its_middle_eV": [-0.36, 0.18], "k_mesh": [4, 2, 1], "largest_force_eV_per_angstrom": 0.06, "relaxation_settled": true, "thickest_mixed_layer_angstrom": 4.2, "contact_atoms": 81, "contact_atoms_over_3.6_angstrom_from_the_semiconductors": 41, "structure_from_the_learned_potential": {"lattice_angstrom": [[4.154, 8.308, 0.0], [-8.308, 8.308, 0.0], [1.173, -5.17, 42.976]], "species": ["Mg", "Mg", "Mg", "Mg", "Mg", "Mg", "Mg", "Mg", "Mg", "Mg", "Mg", "Mg", "As", "As", "As", "As", "As", "Mg", "Mg", "Mg", "Mg", "Mg", "Mg", "Mg", "Mg", "As", "Mg", "As", "In", "Mg", "In", "In", "In", "In", "In", "Mg", "As", "As", "As", "As", "As", "As", "Ga", "Ga", "Ga", "Ga", "Ga", "Ga", "As", "As", "As", "As", "As", "As", "In", "In", "In", "In", "In", "In", "As", "As", "As", "As", "As", "As", "Ga", "Ga", "Ga", "Ga", "Ga", "Ga", "As", "As", "As", "As", "As", "As", "In", "In", "In", "In", "In", "In", "As", "As", "As", "As", "As", "As", "Ga", "Ga", "Ga", "Ga", "Ga", "Ga", "As", "As", "As", "As", "As", "As", "In", "In", "In", "In", "In", "In", "As", "As", "As", "As", "As", "As", "Ga", "Ga", "Ga", "Ga", "Ga", "Mg", "Ga", "Mg", "As", "As", "As", "Mg", "As", "Mg", "Mg", "Mg", "Mg", "Mg", "Mg", "Mg", "As", "As", "As", "Mg", "Mg", "Mg", "Mg", "Mg", "Mg", "Mg", "Mg", "Mg", "Mg", "Mg", "Mg", "Mg", "Mg", "Mg", "Mg", "Mg", "Mg", "Mg", "Mg", "Mg", "Mg", "Mg", "Mg", "Mg", "Mg", "Mg", "Mg", "Mg", "Mg", "Mg", "Mg", "Mg", "Mg", "Mg", "Mg", "Mg", "Mg", "Mg", "Mg", "Mg", "Mg", "Mg", "Mg", "Mg", "Mg", "Mg", "Mg"], "cartesian_positions_angstrom": [[-1.318, 9.664, -16.508], [-4.344, 9.688, -16.527], [-6.14, 12.419, -16.402], [-0.995, 4.229, -16.474], [-2.612, 6.949, -16.392], [1.718, 9.726, -16.226], [0.441, 6.932, -16.243], [-4.039, 4.252, -16.197], [-4.758, 15.146, -16.402], [-5.748, 6.824, -16.374], [-3.057, 12.448, -16.145], [-7.55, 9.64, -15.688], [-0.176, 10.676, -14.369], [0.482, 3.784, -14.287], [-5.34, 8.53, -14.341], [2.981, 8.26, -14.21], [-3.84, 12.59, -13.512], [-2.752, 9.878, -13.8], [-1.232, 6.16, -13.626], [-5.858, 10.777, -13.047], [2.159, 5.778, -13.383], [-1.843, 2.82, -13.224], [-7.293, 7.057, -13.125], [0.659, 8.614, -12.705], [-1.287, 12.485, -12.476], [-2.97, 4.916, -12.168], [-4.131, 7.25, -12.388], [-1.851, 8.446, -11.796], [0.415, 3.967, -11.164], [-4.232, 12.5, -10.782], [-6.169, 9.775, -10.305], [-1.897, 10.7, -10.21], [1.886, 6.696, -10.452], [2.114, 10.006, -10.384], [-6.223, 6.612, -10.254], [-2.084, 6.337, -10.151], [-4.109, 10.381, -8.696], [-4.269, 14.513, -8.804], [0.034, 2.006, -8.712], [-4.157, 6.285, -8.661], [-0.015, 6.244, -8.665], [0.136, 10.41, -8.624], [0.021, 12.512, -7.297], [-4.151, 8.284, -7.259], [-4.168, 12.447, -7.297], [-0.024, -0.014, -7.274], [0.028, 4.153, -7.316], [-0.009, 8.309, -7.286], [-2.075, 12.465, -5.94], [-6.247, 8.31, -5.924], [2.082, 4.148, -5.928], [2.067, 8.298, -5.918], [-2.052, 4.161, -5.932], [-2.073, 8.317, -5.91], [-2.077, 10.385, -4.323], [-2.077, 14.54, -4.323], [-6.231, 10.385, -4.323], [2.077, 6.231, -4.323], [2.077, 10.385, -4.323], [-2.077, 6.231, -4.323], [0.0, 10.385, -2.726], [-4.154, 6.231, -2.726], [-4.154, 10.385, -2.726], [-4.154, 14.54, -2.726], [-0.0, 2.077, -2.726], [-0.0, 6.231, -2.726], [0.0, 12.462, -1.363], [-4.154, 8.308, -1.363], [-4.154, 12.462, -1.363], [0.0, 0.0, -1.363], [-0.0, 4.154, -1.363], [-0.0, 8.308, -1.363], [-2.077, 12.462, 0.0], [-6.231, 8.308, 0.0], [2.077, 4.154, 0.0], [2.077, 8.308, 0.0], [-2.077, 4.154, 0.0], [-2.077, 8.308, 0.0], [-2.077, 10.385, 1.597], [-2.077, 14.54, 1.597], [-6.231, 10.385, 1.597], [2.077, 6.231, 1.597], [2.077, 10.385, 1.597], [-2.077, 6.231, 1.597], [0.0, 10.385, 3.195], [-4.154, 6.231, 3.195], [-4.154, 10.385, 3.195], [-4.154, 14.54, 3.195], [-0.0, 2.077, 3.195], [-0.0, 6.231, 3.195], [0.0, 12.462, 4.557], [-4.154, 8.308, 4.557], [-4.154, 12.462, 4.557], [0.0, 0.0, 4.557], [-0.0, 4.154, 4.557], [-0.0, 8.308, 4.557], [-2.073, 12.449, 5.949], [-6.229, 8.294, 5.923], [2.081, 4.081, 5.947], [2.073, 8.331, 5.917], [-2.086, 4.203, 5.961], [-2.071, 8.307, 5.931], [2.031, 6.214, 7.426], [-2.036, 2.107, 7.505], [-2.106, 10.368, 7.526], [-6.204, 6.231, 7.513], [-6.215, 10.308, 7.582], [-2.06, 6.284, 7.586], [-4.23, 14.546, 9.127], [-0.006, 10.328, 9.147], [-0.02, 1.926, 9.17], [-4.122, 10.244, 9.212], [0.072, 6.222, 9.171], [-4.146, 6.422, 9.248], [-4.014, 4.21, 10.288], [-4.244, 12.391, 10.364], [0.098, 4.046, 10.386], [3.163, 8.277, 10.483], [0.6, 8.221, 10.6], [-6.46, 7.018, 10.843], [-4.045, 8.476, 11.143], [-1.569, 9.818, 11.485], [-2.096, 12.694, 11.762], [-1.984, 4.299, 11.766], [-6.195, 12.065, 11.962], [-1.836, 6.852, 12.542], [-4.204, 16.362, 12.833], [-6.068, 9.517, 12.905], [1.252, 8.781, 13.244], [-3.985, 4.015, 13.438], [2.751, 5.788, 13.544], [-0.082, 3.911, 13.593], [-3.443, 11.4, 13.73], [-2.338, 14.533, 13.82], [-0.942, 10.093, 14.25], [0.268, 6.504, 14.372], [-3.822, 6.456, 14.38], [-1.937, 5.28, 16.016], [-5.511, 10.827, 16.026], [-3.859, 8.297, 16.21], [2.457, 7.919, 16.242], [-0.666, 8.175, 16.212], [-4.014, 13.536, 16.257], [0.864, 10.781, 16.232], [-0.298, 2.387, 16.241], [-6.945, 8.086, 16.331], [1.197, 5.085, 16.395], [-2.311, 10.916, 16.442], [-5.106, 5.358, 16.44], [-1.725, 3.578, 18.776], [-0.053, 0.733, 18.885], [-2.441, 14.593, 18.921], [-0.669, 11.831, 18.879], [1.019, 9.069, 18.807], [2.754, 6.255, 18.878], [-3.849, 11.822, 18.909], [-2.098, 9.061, 18.854], [-0.351, 6.309, 18.826], [1.363, 3.447, 18.889], [-5.235, 9.056, 18.85], [-3.444, 6.322, 18.86], [-1.505, 1.772, 21.399], [-3.926, 15.575, 21.468], [-2.187, 12.807, 21.504], [-0.456, 10.059, 21.476], [1.282, 7.306, 21.459], [-5.307, 12.819, 21.501], [-3.58, 10.044, 21.481], [-1.838, 7.293, 21.45], [-0.105, 4.541, 21.445], [-6.689, 10.046, 21.473], [-4.97, 7.287, 21.479], [-3.228, 4.527, 21.432], [-1.74, 3.506, 23.959], [-0.006, 0.749, 23.971], [-2.441, 14.549, 24.081], [-0.75, 11.838, 24.105], [1.061, 9.07, 24.054], [2.72, 6.277, 24.116], [-3.834, 11.839, 24.117], [-2.082, 9.058, 24.079], [-0.373, 6.342, 24.067], [1.39, 3.492, 24.08], [-5.239, 9.049, 24.097], [-3.474, 6.308, 24.035]]}, "structure_relaxed_in_r2scan": {"lattice_angstrom": [[4.154, 8.308, 0.0], [-8.308, 8.308, 0.0], [1.117, -5.126, 42.86]], "species": ["Mg", "Mg", "Mg", "Mg", "Mg", "Mg", "Mg", "Mg", "Mg", "Mg", "Mg", "Mg", "As", "As", "As", "As", "As", "Mg", "Mg", "Mg", "Mg", "Mg", "Mg", "Mg", "Mg", "As", "Mg", "As", "In", "Mg", "In", "In", "In", "In", "In", "Mg", "As", "As", "As", "As", "As", "As", "Ga", "Ga", "Ga", "Ga", "Ga", "Ga", "As", "As", "As", "As", "As", "As", "In", "In", "In", "In", "In", "In", "As", "As", "As", "As", "As", "As", "Ga", "Ga", "Ga", "Ga", "Ga", "Ga", "As", "As", "As", "As", "As", "As", "In", "In", "In", "In", "In", "In", "As", "As", "As", "As", "As", "As", "Ga", "Ga", "Ga", "Ga", "Ga", "Ga", "As", "As", "As", "As", "As", "As", "In", "In", "In", "In", "In", "In", "As", "As", "As", "As", "As", "As", "Ga", "Ga", "Ga", "Ga", "Ga", "Mg", "Ga", "Mg", "As", "As", "As", "Mg", "As", "Mg", "Mg", "Mg", "Mg", "Mg", "Mg", "Mg", "As", "As", "As", "Mg", "Mg", "Mg", "Mg", "Mg", "Mg", "Mg", "Mg", "Mg", "Mg", "Mg", "Mg", "Mg", "Mg", "Mg", "Mg", "Mg", "Mg", "Mg", "Mg", "Mg", "Mg", "Mg", "Mg", "Mg", "Mg", "Mg", "Mg", "Mg", "Mg", "Mg", "Mg", "Mg", "Mg", "Mg", "Mg", "Mg", "Mg", "Mg", "Mg", "Mg", "Mg", "Mg", "Mg", "Mg", "Mg", "Mg", "Mg"], "cartesian_positions_angstrom": [[-1.29, 9.637, -16.488], [-4.324, 9.64, -16.496], [-6.106, 12.386, -16.359], [-0.977, 4.203, -16.478], [-2.591, 6.922, -16.389], [1.723, 9.722, -16.207], [0.471, 6.91, -16.196], [-4.026, 4.22, -16.249], [-4.716, 15.104, -16.384], [-5.729, 6.819, -16.357], [-3.017, 12.42, -16.186], [-7.551, 9.6, -15.744], [-0.162, 10.718, -14.359], [0.459, 3.752, -14.309], [-5.376, 8.541, -14.309], [2.967, 8.226, -14.216], [-3.887, 12.571, -13.571], [-2.738, 9.915, -13.786], [-1.237, 6.159, -13.624], [-5.906, 10.776, -13.023], [2.106, 5.77, -13.321], [-1.832, 2.824, -13.15], [-7.319, 7.01, -13.139], [0.634, 8.623, -12.714], [-1.324, 12.529, -12.435], [-2.998, 4.94, -12.186], [-4.136, 7.271, -12.362], [-1.862, 8.464, -11.791], [0.403, 3.996, -11.061], [-4.261, 12.535, -10.775], [-6.164, 9.77, -10.278], [-1.922, 10.705, -10.22], [1.98, 6.755, -10.428], [2.129, 9.957, -10.398], [-6.254, 6.668, -10.295], [-2.104, 6.348, -10.152], [-4.1, 10.399, -8.664], [-4.233, 14.535, -8.738], [0.021, 2.002, -8.684], [-4.188, 6.29, -8.662], [-0.005, 6.211, -8.692], [0.136, 10.412, -8.639], [0.01, 12.51, -7.311], [-4.148, 8.285, -7.258], [-4.164, 12.456, -7.282], [-0.013, -0.016, -7.252], [0.012, 4.148, -7.321], [-0.014, 8.308, -7.315], [-2.071, 12.466, -5.929], [-6.235, 8.312, -5.909], [2.072, 4.15, -5.923], [2.053, 8.298, -5.915], [-2.065, 4.164, -5.929], [-2.068, 8.314, -5.91], [-2.077, 10.385, -4.323], [-2.077, 14.54, -4.323], [-6.231, 10.385, -4.323], [2.077, 6.231, -4.323], [2.077, 10.385, -4.323], [-2.077, 6.231, -4.323], [0.0, 10.385, -2.726], [-4.154, 6.231, -2.726], [-4.154, 10.385, -2.726], [-4.154, 14.54, -2.726], [0.0, 2.077, -2.726], [0.0, 6.231, -2.726], [0.0, 12.462, -1.363], [-4.154, 8.308, -1.363], [-4.154, 12.462, -1.363], [0.0, 0.0, -1.363], [0.0, 4.154, -1.363], [0.0, 8.308, -1.363], [-2.077, 12.462, 0.0], [-6.231, 8.308, 0.0], [2.077, 4.154, 0.0], [2.077, 8.308, 0.0], [-2.077, 4.154, 0.0], [-2.077, 8.308, 0.0], [-2.077, 10.385, 1.597], [-2.077, 14.54, 1.597], [-6.231, 10.385, 1.597], [2.077, 6.231, 1.597], [2.077, 10.385, 1.597], [-2.077, 6.231, 1.597], [0.0, 10.385, 3.195], [-4.154, 6.231, 3.195], [-4.154, 10.385, 3.195], [-4.154, 14.54, 3.195], [0.0, 2.077, 3.195], [0.0, 6.231, 3.195], [0.0, 12.462, 4.557], [-4.154, 8.308, 4.557], [-4.154, 12.462, 4.557], [0.0, 0.0, 4.557], [0.0, 4.154, 4.557], [0.0, 8.308, 4.557], [-2.074, 12.45, 5.941], [-6.231, 8.3, 5.92], [2.079, 4.084, 5.929], [2.073, 8.338, 5.913], [-2.08, 4.21, 5.948], [-2.072, 8.319, 5.923], [2.025, 6.211, 7.423], [-2.03, 2.119, 7.511], [-2.099, 10.374, 7.546], [-6.196, 6.226, 7.519], [-6.217, 10.321, 7.583], [-2.055, 6.292, 7.585], [-4.231, 14.548, 9.102], [0.009, 10.321, 9.146], [-0.016, 1.933, 9.174], [-4.131, 10.246, 9.206], [0.072, 6.236, 9.165], [-4.143, 6.416, 9.232], [-4.022, 4.204, 10.286], [-4.246, 12.401, 10.352], [0.11, 4.066, 10.391], [3.168, 8.259, 10.486], [0.594, 8.223, 10.641], [-6.471, 7.035, 10.868], [-4.037, 8.471, 11.138], [-1.544, 9.83, 11.533], [-2.097, 12.693, 11.747], [-1.98, 4.313, 11.75], [-6.197, 12.09, 11.96], [-1.854, 6.859, 12.519], [-4.179, 16.332, 12.842], [-6.059, 9.55, 12.954], [1.253, 8.74, 13.305], [-3.949, 4.043, 13.444], [2.724, 5.779, 13.612], [-0.101, 3.884, 13.614], [-3.443, 11.363, 13.727], [-2.364, 14.478, 13.832], [-0.887, 10.135, 14.243], [0.198, 6.463, 14.35], [-3.874, 6.473, 14.375], [-1.941, 5.324, 16.058], [-5.486, 10.826, 16.06], [-3.819, 8.274, 16.255], [2.491, 7.948, 16.296], [-0.611, 8.196, 16.216], [-4.008, 13.533, 16.292], [0.904, 10.787, 16.237], [-0.262, 2.382, 16.29], [-6.924, 8.086, 16.38], [1.215, 5.11, 16.405], [-2.282, 10.893, 16.458], [-5.1, 5.353, 16.468], [-1.734, 3.582, 18.791], [-0.051, 0.738, 18.912], [-2.441, 14.592, 18.936], [-0.668, 11.825, 18.884], [1.01, 9.08, 18.819], [2.765, 6.247, 18.899], [-3.847, 11.817, 18.898], [-2.095, 9.054, 18.858], [-0.353, 6.309, 18.813], [1.369, 3.447, 18.903], [-5.223, 9.07, 18.86], [-3.442, 6.308, 18.882], [-1.532, 1.774, 21.378], [-3.943, 15.565, 21.467], [-2.204, 12.806, 21.476], [-0.48, 10.051, 21.452], [1.256, 7.3, 21.43], [-5.334, 12.816, 21.467], [-3.592, 10.034, 21.453], [-1.85, 7.285, 21.418], [-0.128, 4.544, 21.411], [-6.705, 10.034, 21.458], [-4.974, 7.282, 21.484], [-3.246, 4.52, 21.414], [-1.74, 3.526, 23.893], [-0.002, 0.768, 23.912], [-2.429, 14.554, 24.016], [-0.751, 11.843, 24.018], [1.041, 9.085, 23.98], [2.719, 6.299, 24.026], [-3.838, 11.857, 24.049], [-2.092, 9.057, 23.993], [-0.376, 6.35, 23.977], [1.382, 3.505, 24.017], [-5.242, 9.058, 24.048], [-3.474, 6.322, 23.986]]}}, {"contact_face": "(0001)", "contact_strains_percent": [6.6, 2.6], "area_angstrom2": 86.3, "formula": "As46Ga20In20Mg53", "electron_barrier_eV": -0.09, "hole_barrier_eV": 0.61, "interface_energy_J_per_m2": null, "rough_electron_barriers_at_the_semiconductors_upper_and_lower_faces_from_the_field_in_its_middle_eV": [-0.26, 0.08], "k_mesh": [6, 2, 1], "largest_force_eV_per_angstrom": 0.087, "relaxation_settled": true, "thickest_mixed_layer_angstrom": 2.0, "contact_atoms": 53, "contact_atoms_over_3.6_angstrom_from_the_semiconductors": 27, "structure_from_the_learned_potential": {"lattice_angstrom": [[4.154, 4.154, 0.0], [-12.462, 8.308, 0.0], [7.141, -2.541, 39.874]], "species": ["Mg", "Mg", "Mg", "Mg", "Mg", "Mg", "Mg", "Mg", "Mg", "As", "As", "As", "As", "Mg", "Mg", "Mg", "Mg", "Mg", "Mg", "Mg", "Mg", "As", "As", "In", "In", "In", "In", "In", "As", "As", "As", "As", "As", "Ga", "Ga", "Ga", "Ga", "Ga", "As", "As", "As", "As", "As", "In", "In", "In", "In", "In", "As", "As", "As", "As", "As", "Ga", "Ga", "Ga", "Ga", "Ga", "As", "As", "As", "As", "As", "In", "In", "In", "In", "In", "As", "As", "As", "As", "As", "Ga", "Ga", "Ga", "Ga", "Ga", "As", "As", "As", "As", "As", "In", "In", "In", "In", "In", "As", "As", "As", "As", "As", "Ga", "Ga", "Ga", "Ga", "Ga", "As", "As", "As", "As", "As", "Mg", "Mg", "Mg", "Mg", "Mg", "Mg", "Mg", "Mg", "Mg", "Mg", "Mg", "Mg", "Mg", "Mg", "Mg", "Mg", "Mg", "Mg", "Mg", "Mg", "Mg", "Mg", "Mg", "Mg", "Mg", "Mg", "Mg", "Mg", "Mg", "Mg", "Mg", "Mg", "Mg", "Mg", "Mg", "Mg"], "cartesian_positions_angstrom": [[-3.028, 2.874, -16.387], [-5.537, 5.069, -16.328], [-7.916, 7.397, -16.237], [-2.286, 6.048, -16.207], [3.365, 4.602, -16.112], [-6.854, 10.576, -16.106], [-4.42, 8.508, -15.989], [0.132, 3.643, -16.0], [-10.012, 9.732, -15.904], [-0.09, 5.847, -14.371], [-4.487, 6.395, -14.352], [-7.737, 9.004, -14.049], [0.542, 1.388, -13.897], [-7.069, 6.199, -13.532], [-1.902, 2.019, -13.279], [-2.294, 6.206, -13.033], [-8.804, 11.333, -12.998], [-4.381, 4.127, -12.903], [-9.887, 8.317, -12.6], [-5.247, 8.5, -12.503], [0.463, 3.837, -12.345], [-2.53, 8.388, -11.643], [-2.084, 4.052, -11.56], [-6.215, 10.545, -10.41], [-10.231, 10.192, -10.37], [-6.297, 6.729, -10.344], [-2.124, 1.547, -10.281], [-2.132, 6.302, -9.903], [0.046, 2.02, -8.794], [-8.333, 6.297, -8.71], [-8.235, 10.406, -8.688], [0.077, 6.212, -8.578], [-4.328, 6.242, -8.6], [-8.296, 8.325, -7.292], [-4.164, 4.172, -7.228], [-4.17, 8.36, -7.303], [0.047, 0.006, -7.306], [-0.005, 4.087, -7.307], [-10.366, 8.319, -5.921], [-6.257, 4.149, -5.921], [-6.23, 8.322, -5.921], [2.093, 4.143, -5.953], [-2.063, 4.145, -5.925], [-6.231, 10.385, -4.323], [-2.077, 6.231, -4.323], [-6.231, 6.231, -4.323], [-10.385, 10.385, -4.323], [-2.077, 2.077, -4.323], [-8.308, 6.231, -2.726], [0.0, 6.231, -2.726], [-4.154, 6.231, -2.726], [-8.308, 10.385, -2.726], [-0.0, 2.077, -2.726], [-8.308, 8.308, -1.363], [-4.154, 4.154, -1.363], [-4.154, 8.308, -1.363], [0.0, 0.0, -1.363], [-0.0, 4.154, -1.363], [-10.385, 8.308, 0.0], [-6.231, 4.154, 0.0], [-6.231, 8.308, 0.0], [2.077, 4.154, 0.0], [-2.077, 4.154, 0.0], [-6.231, 10.385, 1.597], [-2.077, 6.231, 1.597], [-6.231, 6.231, 1.597], [-10.385, 10.385, 1.597], [-2.077, 2.077, 1.597], [-8.308, 6.231, 3.195], [0.0, 6.231, 3.195], [-4.154, 6.231, 3.195], [-8.308, 10.385, 3.195], [-0.0, 2.077, 3.195], [-8.308, 8.308, 4.557], [-4.154, 4.154, 4.557], [-4.154, 8.308, 4.557], [0.0, 0.0, 4.557], [-0.0, 4.154, 4.557], [-10.389, 8.312, 5.935], [-6.228, 4.144, 5.932], [-6.232, 8.302, 5.928], [2.076, 4.155, 5.938], [-2.073, 4.14, 5.938], [-6.251, 10.381, 7.508], [-6.224, 6.225, 7.514], [-2.064, 6.22, 7.52], [2.063, 2.081, 7.527], [-2.08, 2.07, 7.542], [-8.318, 6.214, 9.094], [-4.142, 6.22, 9.122], [-8.32, 10.381, 9.132], [-0.002, 6.226, 9.156], [-0.0, 2.066, 9.166], [-8.286, 8.283, 10.435], [-4.144, 8.302, 10.456], [-4.219, 4.159, 10.487], [-0.011, 4.15, 10.505], [-8.298, 12.442, 10.502], [-6.233, 8.23, 11.87], [-6.274, 4.22, 11.945], [-10.318, 8.21, 11.988], [2.075, 4.14, 11.999], [-2.115, 4.168, 12.01], [-5.384, 10.117, 13.387], [-2.743, 6.399, 13.485], [1.707, 2.065, 13.532], [-1.586, 2.018, 13.564], [-6.097, 6.277, 13.557], [-8.2, 8.727, 13.694], [-4.223, 3.768, 13.716], [-0.154, 4.729, 13.755], [-8.134, 11.9, 13.743], [-3.39, 9.025, 16.024], [-4.335, 5.796, 16.097], [0.298, 1.371, 16.136], [-9.818, 7.256, 16.156], [-8.885, 10.376, 16.177], [-1.06, 6.644, 16.201], [-2.023, 3.581, 16.23], [-6.531, 8.124, 16.209], [1.434, 4.46, 16.251], [-7.536, 11.827, 18.636], [-8.403, 8.559, 18.695], [-1.523, 1.679, 18.72], [1.7, 2.561, 18.713], [-3.874, 3.952, 18.707], [-0.586, 4.872, 18.714], [-6.17, 6.195, 18.7], [-2.983, 7.156, 18.677], [-5.192, 9.5, 18.668], [-8.883, 10.467, 21.146], [-9.815, 7.187, 21.14], [1.255, 4.53, 21.246], [0.313, 1.193, 21.205], [-1.093, 6.78, 21.196], [-1.999, 3.488, 21.206], [-3.341, 9.063, 21.322], [-4.21, 5.818, 21.311], [-6.468, 8.104, 21.221]]}, "structure_relaxed_in_r2scan": {"lattice_angstrom": [[4.154, 4.154, 0.0], [-12.462, 8.308, 0.0], [7.204, -2.555, 39.966]], "species": ["Mg", "Mg", "Mg", "Mg", "Mg", "Mg", "Mg", "Mg", "Mg", "As", "As", "As", "As", "Mg", "Mg", "Mg", "Mg", "Mg", "Mg", "Mg", "Mg", "As", "As", "In", "In", "In", "In", "In", "As", "As", "As", "As", "As", "Ga", "Ga", "Ga", "Ga", "Ga", "As", "As", "As", "As", "As", "In", "In", "In", "In", "In", "As", "As", "As", "As", "As", "Ga", "Ga", "Ga", "Ga", "Ga", "As", "As", "As", "As", "As", "In", "In", "In", "In", "In", "As", "As", "As", "As", "As", "Ga", "Ga", "Ga", "Ga", "Ga", "As", "As", "As", "As", "As", "In", "In", "In", "In", "In", "As", "As", "As", "As", "As", "Ga", "Ga", "Ga", "Ga", "Ga", "As", "As", "As", "As", "As", "Mg", "Mg", "Mg", "Mg", "Mg", "Mg", "Mg", "Mg", "Mg", "Mg", "Mg", "Mg", "Mg", "Mg", "Mg", "Mg", "Mg", "Mg", "Mg", "Mg", "Mg", "Mg", "Mg", "Mg", "Mg", "Mg", "Mg", "Mg", "Mg", "Mg", "Mg", "Mg", "Mg", "Mg", "Mg", "Mg"], "cartesian_positions_angstrom": [[-3.038, 2.886, -16.369], [-5.537, 5.092, -16.328], [-7.982, 7.383, -16.21], [-2.28, 6.039, -16.205], [3.32, 4.582, -16.081], [-6.88, 10.543, -16.108], [-4.428, 8.501, -15.987], [0.084, 3.623, -15.966], [-10.031, 9.765, -15.856], [-0.102, 5.858, -14.349], [-4.503, 6.407, -14.322], [-7.76, 8.996, -14.042], [0.498, 1.322, -13.864], [-7.068, 6.225, -13.494], [-1.911, 2.037, -13.291], [-2.299, 6.211, -13.023], [-8.796, 11.33, -12.958], [-4.38, 4.125, -12.902], [-9.895, 8.311, -12.611], [-5.225, 8.515, -12.479], [0.482, 3.814, -12.318], [-2.523, 8.384, -11.63], [-2.076, 4.052, -11.564], [-6.186, 10.635, -10.392], [-10.222, 10.146, -10.38], [-6.28, 6.721, -10.361], [-2.132, 1.572, -10.306], [-2.127, 6.289, -9.919], [0.048, 2.019, -8.793], [-8.303, 6.298, -8.678], [-8.224, 10.403, -8.672], [0.073, 6.201, -8.568], [-4.32, 6.234, -8.582], [-8.287, 8.33, -7.288], [-4.16, 4.16, -7.228], [-4.162, 8.359, -7.302], [0.052, 0.004, -7.317], [-0.003, 4.075, -7.312], [-10.363, 8.321, -5.915], [-6.252, 4.149, -5.909], [-6.221, 8.321, -5.907], [2.098, 4.144, -5.949], [-2.062, 4.145, -5.916], [-6.231, 10.385, -4.323], [-2.077, 6.231, -4.323], [-6.231, 6.231, -4.323], [-10.385, 10.385, -4.323], [-2.077, 2.077, -4.323], [-8.308, 6.231, -2.726], [0.0, 6.231, -2.726], [-4.154, 6.231, -2.726], [-8.308, 10.385, -2.726], [0.0, 2.077, -2.726], [-8.308, 8.308, -1.363], [-4.154, 4.154, -1.363], [-4.154, 8.308, -1.363], [0.0, 0.0, -1.363], [0.0, 4.154, -1.363], [-10.385, 8.308, 0.0], [-6.231, 4.154, 0.0], [-6.231, 8.308, 0.0], [2.077, 4.154, 0.0], [-2.077, 4.154, 0.0], [-6.231, 10.385, 1.597], [-2.077, 6.231, 1.597], [-6.231, 6.231, 1.597], [-10.385, 10.385, 1.597], [-2.077, 2.077, 1.597], [-8.308, 6.231, 3.195], [0.0, 6.231, 3.195], [-4.154, 6.231, 3.195], [-8.308, 10.385, 3.195], [0.0, 2.077, 3.195], [-8.308, 8.308, 4.557], [-4.154, 4.154, 4.557], [-4.154, 8.308, 4.557], [0.0, 0.0, 4.557], [0.0, 4.154, 4.557], [-10.391, 8.312, 5.92], [-6.23, 4.146, 5.918], [-6.232, 8.302, 5.915], [2.077, 4.154, 5.923], [-2.075, 4.142, 5.923], [-6.25, 10.381, 7.502], [-6.224, 6.225, 7.51], [-2.072, 6.221, 7.512], [2.06, 2.079, 7.521], [-2.07, 2.069, 7.532], [-8.32, 6.218, 9.081], [-4.145, 6.219, 9.111], [-8.322, 10.373, 9.112], [0.0, 6.22, 9.124], [-0.001, 2.07, 9.155], [-8.28, 8.283, 10.427], [-4.15, 8.308, 10.445], [-4.209, 4.142, 10.46], [-0.008, 4.157, 10.491], [-8.304, 12.434, 10.486], [-6.235, 8.237, 11.847], [-6.259, 4.212, 11.879], [-10.335, 8.209, 11.95], [2.07, 4.155, 11.957], [-2.114, 4.173, 11.97], [-5.425, 10.116, 13.408], [-2.739, 6.413, 13.456], [1.71, 2.082, 13.498], [-1.601, 2.017, 13.555], [-6.14, 6.253, 13.515], [-8.22, 8.698, 13.696], [-4.219, 3.787, 13.702], [-0.197, 4.74, 13.786], [-8.115, 11.901, 13.751], [-3.414, 9.065, 16.006], [-4.343, 5.818, 16.075], [0.319, 1.377, 16.13], [-9.81, 7.26, 16.157], [-8.884, 10.373, 16.175], [-1.06, 6.659, 16.196], [-2.015, 3.587, 16.228], [-6.522, 8.167, 16.195], [1.438, 4.467, 16.241], [-7.526, 11.808, 18.666], [-8.402, 8.55, 18.699], [-1.516, 1.682, 18.753], [1.719, 2.557, 18.75], [-3.876, 3.959, 18.736], [-0.583, 4.88, 18.732], [-6.179, 6.207, 18.703], [-2.983, 7.178, 18.728], [-5.177, 9.489, 18.688], [-8.83, 10.463, 21.201], [-9.752, 7.176, 21.21], [1.25, 4.549, 21.322], [0.336, 1.198, 21.275], [-1.094, 6.778, 21.263], [-1.987, 3.474, 21.296], [-3.336, 9.065, 21.385], [-4.197, 5.831, 21.371], [-6.455, 8.095, 21.282]]}}], "notes_on_the_results": {"why_null": "Values of interface_energy_J_per_m2 and interface_energy_with_no_reservoir_J_per_m2 that aren't known to be sound are left out.", "notes": ["in cells 1, 2 and 3 the two interfaces together are rich in the semiconductor's anions, as the search could choose among a face's endings and add atoms; a real contact with fewer to draw on could have another barrier", "at electron barriers under 0.17 eV the Fermi level is inside r²SCAN's own conduction band, whose electrons may hold the barrier up", "at hole barriers under 0.05 eV the Fermi level is inside r²SCAN's own valence band, whose holes may hold the barrier up", "in all of its cells the two crystals have mixed, so the interface isn't abrupt: the barrier there is that of the mixed layer found, and not of the contact's own crystal and face, and the interface energy includes the heat of that reaction, as far as this thin cell and short search let it go", "the search could add or remove atoms at the chemical potentials given, as if from a reservoir", "along (001) this ordered alloy is a stack of pure planes, and the search tried only three of each face's four endings, so which parent compound's layer meets the contact, and a surplus of up to a plane, may come from that limit or from only a slight preference", "the calculated gap is 0.2 to 0.4 eV narrower than the measured one"]}, "run_times": ["structure search with the learned potential PET-MAD, 6 runs (82 to 188 atoms): 343 to 710 s each on 16 vCPUs (Intel Xeon).", "r²SCAN relaxation of a contact's cell in our DFT code, 2 runs (82 to 139 atoms): 56 to 100 s each on 16 vCPUs (AMD EPYC).", "r²SCAN single point of a contact's cell in our DFT code (82 atoms): 81 s on 16 vCPUs (Intel Xeon).", "r²SCAN single point of the bulk semiconductor in our DFT code (4 atoms): 7 s on 16 vCPUs (Intel Xeon).", "r²SCAN single points of the bulk references in our DFT code, 5 runs (1 to 4 atoms): 4 to 9 s each on 8 vCPUs (AMD EPYC, Intel Xeon).", "r²SCAN relaxation of a contact's cell in our DFT code (185 atoms): 1,144 s on 32 vCPUs (Intel Xeon).", "r²SCAN single point of a contact's cell in our DFT code, 2 runs (139 to 185 atoms): 70 to 163 s each on 32 vCPUs (AMD EPYC, Intel Xeon)."]}